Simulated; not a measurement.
{"formula": "La2Ga3Ge", "space_group": "P-6m2", "property": "Bader charges", "method": {"name": "r²SCAN, with Bader's analysis of the density", "program": "our DFT code", "known_error": "In our tests on over 100 crystals, our DFT code's and VASP's mean charges of an element differed by 0.01 e in the median, and by about 0.3 e at most, in perchlorates, where our DFT code's match a calculation with all the electrons."}, "notes": ["Sites are numbered by element in the order of the structure's list, and are given only where an element's atoms differ by 0.05 e or more.", "A Bader charge is not an oxidation state: in a salt it's usually smaller, and in an alloy it also counts how the atoms share the space.", "Our own script averages the atoms' charges, and gives any maximum of the density on a bond between two like atoms of a non-metal or metalloid to those atoms.", "Electrons between the atoms, as in an electride, count as an atom's unless the density has a maximum there."], "values": {"mean_charges_e": {"La": 1.43, "Ga": -0.62, "Ge": -0.98}, "charges_of_unlike_sites_e": {"Ga1": -0.73, "Ga2": -0.41, "Ga3": -0.73}, "mean_basin_volumes_Å3": {"La": 24.1, "Ga": 22.6, "Ge": 25.3}}, "structure": {"cell": {"a": 4.273, "c": 8.933}, "sites": [["La", "2g", 0, 0, 0.2494], ["Ga", "1c", "1/3", "2/3", 0], ["Ga", "1d", "1/3", "2/3", 0.5], ["Ga", "1e", "2/3", "1/3", 0], ["Ge", "1f", "2/3", "1/3", 0.5]], "relaxed_in": "r²SCAN", "starting_structure": "a calculated one, made by putting other elements into a structure from the Materials Project or the Crystallography Open Database and relaxing it with the learned potential PET-OMat"}, "ground_state": {"method": "r²SCAN", "program": "our DFT code", "energy_above_hull_meV_per_atom": 15, "magnetic_order": "none"}, "notes_on_the_results": {"notes": ["The remaining notes are on the crystal's structure and ground state.", "The crystal lies 15 meV per atom above another structure of this formula, one from Alexandria in space group Pmm2."]}, "run_times": {"this_property": ["Our DFT code, r²SCAN single point with Bader charges (6 atoms, 864 k-points): 26 s on 4 vCPUs (AMD EPYC)."]}}